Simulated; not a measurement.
{"formula": "Tm2Pt", "space_group": "Pnma", "property": "surface energy and work function", "of": {"face": "(1 0 0)", "terminations": ["half a plane of Tm, with Tm at 0.13 Å beneath it as cut", "half a plane of Tm, with Tm at 0.94 Å and Pt at 1.62 Å beneath it as cut"]}, "method": {"name": "r²SCAN on a slab", "program": "our DFT code", "known_error": "In our r²SCAN tests, work functions were 0.2 eV too low on average and up to 0.7 (37 faces of 16 crystals), and five elements' mean surface energies within 21% of measurement; compounds' are untested."}, "notes": ["The surface stress is rough: in our test on one face of a metal, it went from 0.8 to 1.9 N/m with the mesh and the thickness.", "The cut leaves half of one plane on each side, and a face that ends in a whole plane can have very different values.", "The cut breaks 19.8 Tm–Tm (3.33 to 3.68 Å) and 16.1 Tm–Pt (2.77 to 3.58 Å) bonds per nm², for the two new faces together.", "The slab's two sides differ, so its energy and stress are their means, and any pair of numbers is in the order of the terminations.", "The slab is bare and stoichiometric. A learned potential (PET-OMat) chose its cut and starting positions, from which r²SCAN relaxed it, with its middle held. A reconstruction may have been missed, and no other thickness was tried.", "The values leave out spin–orbit coupling.", "The remaining notes are on the crystal's structure and ground state.", "Tm is calculated as trivalent, with its 4f electrons held in the core, so their moment and levels are left out. Its PAW file is pslibrary's, regenerated with an added f projector that was set by agreement with VASP.", "The ground state's values with spin–orbit coupling are our DFT code's without it, plus the changes that VASP finds in r²SCAN, since our DFT code can't add it with our PAW files that hold 4f electrons in the core."], "values": {"mean_surface_energy_J_per_m2": 1.34, "work_function_eV": [2.8, 2.83], "mean_tensile_surface_stress_averaged_over_directions_N_per_m": 2.1, "outer_atoms_move_out_from_slab_middle_A": [{"Tm": -0.17}, {"Tm": -0.38}]}, "structure": {"cell": {"a": 6.999, "b": 4.696, "c": 8.61}, "sites": [["Tm", "4c", 0.0095, 0.25, 0.1671], ["Tm", "4c", 0.1437, 0.25, 0.5804], ["Pt", "4c", 0.2411, 0.25, 0.9067]], "relaxed_in": "r²SCAN", "starting_structure": "a calculated one from the Materials Project", "slab": {"atoms": 48, "thickness_A": 14.0, "surface_cell": {"a": 8.61, "b": 9.39, "gamma": 90.0}}}, "ground_state": {"method": "r²SCAN", "program": "our DFT code", "energy_above_hull_meV_per_atom": 0, "magnetic_order_without_4f_moments": "none"}, "notes_on_the_results": {"notes": ["Another cut of this face gives 1.32 J/m², as the mean of its two sides.", "Another cut of this face gives 1.37 J/m²."]}, "run_times": {"this_property": ["The learned potential PET-OMat, first guess at the structure, which DFT may not use (12 atoms): 7 s on 4 vCPUs (Intel Xeon).", "The learned potential PET-OMat, screening and relaxations of candidate slabs, 3 runs (at most 112 atoms): from 51 s (1 face) to 3.9 min (13 faces) on 16 vCPUs, summing to 5.7 min.", "Our DFT code, r²SCAN relaxation in a fixed cell, 5 runs (cell with vacuum): from 88 s (36 atoms, 30 k-points, 5 steps) to 8.0 min (48 atoms, 20 k-points, 6 steps) on 16 vCPUs (Intel Xeon), summing to 15 min.", "Our DFT code, r²SCAN single point, 9 runs: from 33 s (12 atoms, 840 k-points) to 6.8 min (48 atoms, 42 k-points, cell with vacuum) on 16 vCPUs (Intel Xeon), summing to 17 min.", "Together these used 10 vCPU-hours.", "These runs were for 5 cuts of its faces together."]}}